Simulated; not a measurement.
{"material": "amorphous Al₇₄Si₂₆ oxynitride with 43% N", "nominal_atomic_percent": {"Al": 31.6, "N": 24.64, "O": 32.66, "Si": 11.1}, "how_its_cells_were_made": "The learned potential PET-MAD-S 1.6 cooled 6 melts of about 100 atoms (starting temperature 3500 to 4300 K) at 77 to 94 K/ps, with its pressure corrected to DFT's, to 45% of their starting temperature, and then to 300 K in a few ps. VASP, in r²SCAN+rVV10 without spin, then relaxed each glass's atoms and volume at 0 K. Springs kept the hot anions from pairing. So fast a quench leaves more disorder than a real glass has, and the composition may really crystallise or unmix.", "cell": "Number 6 of 6. One cell's values scatter about the glass's.", "atoms_in_the_cell": {"Al": 33, "N": 25, "O": 34, "Si": 11}, "structure": {"method": "A learned potential's quench, last relaxed in r²SCAN+rVV10 by our DFT code.", "cubic_cell_side_angstrom": 10.515, "positions_angstrom": {"Al": [[6.42, 3.05, 1.67], [6.92, 7.75, 5.26], [9.61, 2.17, 6.69], [0.8, 6.55, 9.67], [5.03, 1.05, 6.85], [0.85, 8.0, 5.21], [4.82, 8.48, 6.56], [2.32, 8.76, 2.92], [5.07, 1.13, 10.02], [2.76, 5.74, 4.75], [8.5, 5.7, 0.13], [7.77, 0.5, 8.33], [7.09, 5.75, 2.73], [2.53, 6.21, 7.39], [7.86, 7.75, 8.12], [10.43, 3.9, 4.69], [3.1, 10.42, 4.77], [2.74, 10.39, 7.97], [6.37, 7.13, 0.52], [2.01, 2.82, 5.65], [9.36, 6.92, 3.34], [7.41, 8.99, 2.8], [8.01, 5.33, 5.9], [6.15, 2.69, 4.33], [9.52, 2.3, 2.17], [0.15, 0.52, 4.6], [4.93, 0.29, 2.25], [3.5, 2.61, 3.08], [4.99, 4.26, 6.77], [9.15, 2.81, 9.85], [10.19, 9.76, 2.0], [4.72, 7.9, 3.34], [5.17, 4.51, 10.32]], "N": [[1.43, 9.62, 4.44], [6.7, 0.43, 6.83], [9.09, 1.77, 8.37], [8.9, 4.52, 9.25], [9.02, 10.04, 0.6], [2.85, 9.19, 9.38], [8.01, 2.16, 1.07], [5.22, 2.02, 2.88], [0.36, 2.18, 5.33], [9.31, 0.21, 5.92], [4.05, 1.35, 8.44], [9.39, 4.15, 6.32], [8.8, 9.38, 8.32], [6.27, 7.55, 2.37], [3.88, 10.09, 6.44], [7.92, 6.46, 4.45], [9.93, 3.92, 2.94], [1.34, 9.2, 1.54], [0.29, 8.31, 9.81], [6.71, 0.41, 9.79], [3.16, 6.9, 3.13], [4.0, 9.61, 3.33], [6.68, 5.24, 0.63], [7.99, 7.49, 9.99], [0.11, 2.88, 0.65]], "O": [[4.22, 0.32, 0.72], [2.55, 6.48, 9.29], [10.47, 5.64, 0.44], [10.04, 0.77, 2.93], [2.35, 3.05, 7.32], [8.61, 6.35, 7.33], [5.16, 2.66, 5.92], [6.43, 4.95, 6.33], [1.59, 4.42, 4.94], [4.0, 7.43, 7.7], [2.5, 3.0, 9.98], [7.22, 9.42, 4.57], [10.22, 8.27, 6.44], [6.74, 10.37, 1.97], [2.31, 2.09, 1.93], [3.6, 5.19, 6.3], [1.02, 10.37, 7.47], [5.39, 2.82, 0.2], [8.64, 6.14, 1.94], [0.62, 5.71, 8.04], [2.98, 1.73, 4.61], [7.55, 1.65, 4.55], [4.49, 4.09, 8.57], [1.74, 4.9, 1.92], [3.69, 4.4, 3.43], [6.71, 4.07, 3.23], [5.16, 7.65, 5.03], [6.57, 8.06, 6.98], [9.13, 8.65, 2.92], [2.16, 7.06, 5.89], [4.98, 7.54, 10.12], [1.34, 0.62, 10.24], [0.41, 6.85, 3.98], [4.02, 5.27, 0.86]], "Si": [[9.19, 8.82, 9.94], [7.63, 0.51, 0.65], [0.29, 4.41, 1.54], [9.59, 5.06, 7.83], [10.07, 9.71, 7.15], [7.66, 0.3, 5.47], [3.21, 5.44, 2.2], [1.51, 9.46, 10.41], [3.66, 7.75, 9.28], [3.29, 2.86, 8.6], [1.62, 2.05, 0.48]]}}, "density": {"method": "The volume that VASP's r²SCAN+rVV10 gave after the learned potential's quench.", "known_error": "It was 4% from the measured density (root mean square) in 45 oxide glasses and dense films.", "g_per_cm3": 2.99}, "thermal_conductivity": {"method": "Calculated by the harmonic theory of Allen and Feldman, in r²SCAN+rVV10 without spin, by our plane-wave PAW DFT code. That relaxed the cell's atoms again at its volume, to 0.003 eV/Å, and found its force constants by perturbation theory, at 500 eV and Γ. They were interpolated to 4×4×4 wavevectors, with the long-ranged forces of the Born charges. A mode's diffusivity sums its couplings to the others by the heat flux, and we gave that sum's delta function a Gaussian's standard deviation of 1.6 meV, which is four spacings of the lower half of the modes. The modes have Bose–Einstein statistics, and the structure is frozen at every temperature. Anharmonicity, the long free paths of sound waves, any electrons' heat and a film's interfaces are left out.", "known_error": "It usually reads low, and it failed its check on films. For about 55 bulk oxide glasses at room temperature, it gave a median 0.8 of the measured value, and 0.65 to 1.1 for eight in ten. About a quarter of those were measured as diffusivities, which we multiplied by our own heat capacities. For 19 oxide and nitride films the median was 0.8 too, but that range was 0.5 to 1.6, and it predicted the changes between one laboratory's films no better than assuming none. In–Zn and In–Ga–Zn oxides read 0.45 to 0.75, and no oxide of Hf or Zr could be checked. Other temperatures are nearly unchecked, and the cold values can be much lower still, as Si₃N₄'s was at 100 K.", "cautions": ["Some of these results are doubtful; see the notes after them."], "at_300_k_w_per_m_k": 1.38, "along_x_y_and_z_at_300_k_w_per_m_k": [1.37, 1.25, 1.51], "by_temperature_w_per_m_k": {"100 K": 0.537, "150 K": 0.847, "200 K": 1.08, "250 K": 1.25, "300 K": 1.38, "400 K": 1.54, "500 K": 1.63, "600 K": 1.69}, "notes_on_the_results": {"cautions": ["In this cell, halving or doubling the Gaussian changes the value at 100 K by 11%."]}}, "dielectric_response": {"method": "Perturbation theory in r²SCAN+rVV10 by our DFT code, on a shifted 2×2×2 mesh, with the ions' part from the harmonic modes at Γ. One soft mode can dominate that part in a cell.", "known_error": "These weren't themselves checked against measurements. In 356 oxide cells both constants were a median 2% above those of a method in VASP, whose static constant erred by about 25% against measured oxides. That one was 1.6 to 1.8 times too high for five of nine films with much La or Zr, and only 0.4 to 0.6 of the four highest measured constants, those of Nb₂O₅, SrTa₂O₆, LaLuO₃ and a bismuth borate.", "electronic_dielectric_constant": 3.31, "static_dielectric_constant": 8.12, "mean_born_charges_e": {"Al": 2.68, "N": -2.28, "O": -1.95, "Si": 3.17}}, "run_times": ["r²SCAN+rVV10 relaxation, perturbation theory with a field and Allen–Feldman sums in our DFT code (103 atoms): 414 s on 16 vCPUs (AMD EPYC)."]}